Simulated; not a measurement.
{"material": "amorphous In₆₅Zn₃₅ oxide", "family": "amorphous oxide semiconductors", "design": {"base": "Zn", "second": "In", "second_percent": 65, "third": null, "third_percent": 0, "fourth": null, "fourth_percent": 0}, "nominal_atomic_percent": {"In": 27.96, "O": 56.99, "Zn": 15.05}, "method": "One cell of this glass, which learned potentials quenched from the melt and DFT then relaxed. One cell's values scatter about the glass's. Springs kept the hot anions from pairing. So fast a quench leaves more disorder than a real glass has, and the composition may really crystallise or unmix. VASP then calculated the cells in r²SCAN+rVV10 at one k-point, without spin. A cell counts as relaxed if no force is over 0.15 eV/Å. A learned potential proposes how the ions follow a strain or a field, and directions in which it slides are pinned. That can leave one cell's modulus a fifth too high. The moduli are Voigt's averages, an upper bound. Neighbours are counted within 1.32 times the cation's usual distance to its three nearest anions, and their means are over the cations. The mean bond length averages each kind of bond's median. The formation energy is from the elements' crystals and molecules, whose runs had their own cutoff and k-meshes, with no correction. The electrons' responses are plain r²SCAN's. ε∞ is from our DFT code, by perturbation theory on a 3×3×3 mesh, with the cells as VASP had relaxed them. The ions' part of κ is VASP's, with Born charges from a finite field at one k-point. The spectrum is VASP's, of independent electrons on a 3×3×3 mesh, with the empty bands raised by HSE06's shift. Tauc's line is fitted where α is 30,000 to 200,000 per cm, and no gap is given where it ends well below the cells' lowest transitions. The index is at 633 nm, from our DFT code's ε∞, with that spectrum's dispersion.", "check_against_measurements": {"summary": "Against measurements on dense films and bulk glasses of oxides and oxynitrides, this method's mean error, and its root-mean-square error in a change, were: density 1% low and 5% (45 cases); Young's modulus 18% low and 21% (29 cases); index 1% high and 3% (34 cases); dielectric constant κ 3% low and 37% (76 cases); Tauc gap 13% low and 23% (31 cases, and 1 with no value). Over amorphous materials of all sorts, they were 1% high and 2% for 50 bond lengths, and 1% high and 13% for 53 coordination numbers. No formation energy or thermal conductivity was compared. Those cases had ε∞ from VASP's finite field at one k-point, so the index and κ with our DFT code's ε∞ haven't been compared with measurements.", "properties": {"density": {"bar": "met", "least_change_taken_as_resolved": "12%"}, "Young's modulus": {"bar": "missed, with an error in a change of 21% (23% among films), against a bar of 11% and 64% for predicting no change", "least_change_taken_as_resolved": "26%"}, "refractive index": {"bar": "missed, with an error in a change of 4.1% among films, against a bar of 3.5% and 19% for predicting no change", "least_change_taken_as_resolved": "7%"}, "dielectric constant κ": {"bar": "missed, with an error in a change of 37% (45% among films), against a bar of 15% and 90% for predicting no change", "least_change_taken_as_resolved": "57%"}, "mean bond length": {"bar": "missed, with an error in a change of 2.7% among films, against a bar of 2% and 22% for predicting no change", "least_change_taken_as_resolved": "4%"}, "mean coordination number": {"bar": "missed, with an error in a change of 13% (15% among films), against a bar of 10% and 69% for predicting no change", "least_change_taken_as_resolved": "17%"}}}, "atoms_in_the_cell": {"In": 28, "O": 57, "Zn": 15}, "density_g_per_cm3": 6.519, "youngs_modulus_gpa": 101.431, "mean_coordination": 5.023, "mean_bond_length_angstrom": 2.102, "formation_energy_ev_per_atom": -1.708, "static_dielectric_constant": 18.968, "refractive_index": 2.222, "bulk_modulus_gpa": 112.249, "shear_modulus_gpa": 37.584, "electronic_dielectric_constant": 4.548, "hse06_gap_between_levels_at_gamma_ev": 1.867, "failures": [], "structure_from_the_learned_potential": {"cubic_cell_side_angstrom": 10.943, "positions_angstrom": {"In": [[10.116, 7.932, 1.495], [0.893, 7.29, 7.185], [6.104, 0.989, 5.272], [4.603, 4.37, 10.555], [9.11, 3.066, 5.622], [2.121, 1.498, 10.432], [0.948, 4.781, 10.741], [5.224, 10.232, 2.546], [7.542, 5.468, 0.309], [10.549, 10.208, 9.87], [9.342, 2.554, 0.113], [1.727, 1.624, 5.619], [7.48, 0.706, 8.348], [8.985, 5.434, 8.242], [6.806, 8.653, 6.079], [3.694, 9.452, 5.312], [4.184, 1.358, 7.936], [8.313, 10.605, 1.469], [0.177, 2.122, 2.753], [5.722, 1.342, 0.022], [3.352, 2.896, 2.314], [6.756, 2.951, 2.771], [2.218, 10.054, 1.8], [9.691, 10.674, 6.552], [10.876, 2.457, 8.212], [1.951, 7.845, 10.344], [6.02, 4.144, 7.681], [2.515, 4.603, 7.874]], "O": [[3.371, 6.247, 3.531], [5.512, 5.975, 0.717], [6.684, 4.219, 9.655], [2.051, 8.791, 6.327], [3.351, 10.263, 3.451], [0.277, 3.311, 6.322], [9.759, 1.081, 1.605], [1.98, 1.439, 1.597], [8.659, 6.465, 1.886], [10.901, 1.311, 9.99], [0.618, 0.595, 7.174], [7.656, 2.129, 4.476], [7.483, 10.63, 6.402], [9.057, 1.725, 7.277], [5.626, 0.076, 9.088], [0.7, 8.709, 8.743], [8.948, 9.208, 2.893], [6.045, 2.081, 7.177], [5.749, 9.925, 4.6], [4.397, 5.304, 8.579], [8.124, 3.746, 1.352], [4.16, 2.367, 9.841], [6.872, 7.773, 7.988], [0.694, 6.682, 0.759], [4.765, 7.828, 6.236], [10.117, 3.626, 3.903], [2.163, 3.187, 4.071], [3.137, 2.908, 6.813], [10.866, 3.715, 1.258], [9.882, 3.953, 9.429], [5.207, 3.024, 1.276], [3.62, 0.446, 6.102], [2.814, 0.126, 8.976], [7.702, 7.224, 4.809], [8.99, 10.035, 8.487], [1.636, 3.28, 9.29], [1.332, 9.896, 10.941], [6.237, 8.607, 1.738], [5.116, 4.901, 5.883], [7.867, 4.563, 6.629], [0.306, 0.696, 4.318], [1.532, 6.096, 9.061], [2.851, 4.395, 0.822], [4.054, 8.078, 9.672], [10.144, 8.934, 5.604], [0.054, 6.211, 3.744], [0.752, 8.786, 2.68], [7.788, 1.221, 10.389], [9.096, 9.188, 0.086], [3.047, 8.055, 1.274], [8.652, 6.605, 9.883], [4.898, 2.25, 3.905], [4.235, 10.806, 0.701], [10.107, 6.287, 6.762], [6.43, 4.978, 3.309], [2.051, 5.743, 6.173], [6.635, 0.75, 1.986]], "Zn": [[6.848, 5.471, 5.086], [4.879, 5.771, 2.567], [9.782, 4.945, 2.508], [0.818, 4.707, 4.848], [8.186, 8.383, 9.273], [1.792, 6.993, 2.632], [4.994, 7.243, 8.192], [4.202, 9.958, 9.865], [1.783, 10.071, 7.709], [3.765, 6.345, 5.407], [4.837, 7.805, 0.617], [7.515, 7.756, 2.921], [9.729, 7.102, 4.989], [10.652, 9.789, 3.936], [4.048, 3.45, 5.148]]}}, "structure_relaxed_by_dft": {"cubic_cell_side_angstrom": 10.917, "positions_angstrom": {"In": [[10.083, 7.902, 1.508], [0.853, 7.288, 7.138], [6.057, 0.969, 5.257], [4.597, 4.37, 10.524], [9.081, 3.051, 5.611], [2.116, 1.483, 10.412], [0.937, 4.77, 10.71], [5.197, 10.211, 2.529], [7.531, 5.462, 0.323], [10.513, 10.187, 9.857], [9.324, 2.545, 0.119], [1.729, 1.626, 5.614], [7.466, 0.705, 8.322], [8.923, 5.43, 8.237], [6.8, 8.624, 6.079], [3.699, 9.427, 5.297], [4.186, 1.36, 7.918], [8.282, 10.577, 1.488], [0.186, 2.119, 2.76], [5.711, 1.343, 0.023], [3.347, 2.892, 2.304], [6.74, 2.936, 2.767], [2.202, 10.038, 1.796], [9.683, 10.645, 6.535], [10.852, 2.457, 8.202], [1.936, 7.825, 10.307], [5.998, 4.134, 7.65], [2.488, 4.595, 7.845]], "O": [[3.359, 6.233, 3.523], [5.504, 5.972, 0.704], [6.702, 4.25, 9.61], [2.068, 8.767, 6.319], [3.333, 10.247, 3.448], [0.285, 3.302, 6.31], [9.74, 1.07, 1.617], [1.971, 1.429, 1.602], [8.623, 6.452, 1.9], [10.869, 1.311, 9.976], [0.635, 0.593, 7.168], [7.623, 2.106, 4.475], [7.468, 10.596, 6.378], [9.044, 1.718, 7.266], [5.621, 0.061, 9.059], [0.675, 8.684, 8.718], [8.928, 9.189, 2.914], [6.044, 2.077, 7.162], [5.749, 9.868, 4.562], [4.375, 5.279, 8.555], [8.109, 3.735, 1.352], [4.167, 2.374, 9.808], [6.884, 7.7, 7.973], [0.691, 6.669, 0.754], [4.768, 7.813, 6.232], [10.075, 3.614, 3.894], [2.138, 3.17, 4.054], [3.131, 2.896, 6.793], [10.846, 3.701, 1.261], [9.864, 3.955, 9.416], [5.2, 3.033, 1.261], [3.696, 0.457, 6.061], [2.82, 0.136, 8.951], [7.678, 7.208, 4.8], [8.966, 10.011, 8.465], [1.642, 3.265, 9.272], [1.34, 9.888, 10.899], [6.251, 8.622, 1.693], [5.091, 4.902, 5.867], [7.841, 4.547, 6.605], [0.286, 0.693, 4.337], [1.515, 6.082, 9.032], [2.841, 4.39, 0.819], [4.031, 8.051, 9.629], [10.158, 8.888, 5.62], [0.051, 6.202, 3.717], [0.752, 8.767, 2.67], [7.771, 1.22, 10.365], [9.073, 9.17, 0.104], [3.046, 8.05, 1.262], [8.674, 6.595, 9.897], [4.868, 2.245, 3.877], [4.21, 10.804, 0.695], [10.06, 6.251, 6.74], [6.409, 4.959, 3.291], [2.029, 5.74, 6.151], [6.61, 0.759, 1.992]], "Zn": [[6.831, 5.456, 5.067], [4.861, 5.755, 2.548], [9.743, 4.925, 2.498], [0.808, 4.697, 4.834], [8.178, 8.36, 9.27], [1.789, 6.969, 2.614], [4.985, 7.199, 8.168], [4.199, 9.924, 9.843], [1.786, 10.033, 7.714], [3.744, 6.343, 5.401], [4.834, 7.794, 0.595], [7.474, 7.749, 2.924], [9.691, 7.071, 4.961], [10.623, 9.76, 3.934], [4.041, 3.451, 5.129]]}}, "run_times": ["r²SCAN response to a field in our DFT code, 4 runs (100 atoms): 31 to 34 s each on one H100."]}